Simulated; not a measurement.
{"formula": "Mg6Rh5Sn", "space_group": "Immm", "property": "orbital make-up of the electronic states", "method": {"name": "r²SCAN, with Löwdin's projections of the states", "program": "our DFT code", "known_error": "In our tests on 61 crystals, our DFT code and VASP agreed within 0.05 eV on a centre and 1 point on a share nine times in ten, but another choice of orbitals often changes a share by 10 to 60% of itself, and typically moves a centre by 0.1 eV, or by 0.3 for an early metal's d and 0.7 for a metal's p."}, "notes": ["Our DFT code projects the states on free atoms' orbitals, made orthogonal by Löwdin's method, and our own script averages over energy, so counts and shares are approximate.", "A shell's centre is the mean energy of the middle 80% of its filled states, over all its element's atoms, and its marks are the means around their 10% and 90% points. Its count includes its share of the bonds, so a formally empty shell has one too.", "Energies are from the Fermi level, and states are counted down to −12 eV, or −17 for Sn 5s and Sn 5p. A shell may have gaps between its marks, so its centre is a mean and needn't be a level. Weight in a distant band can pull a mark far out, and the centre too.", "Densities of states are of both spins, and are converged to about 5%, except beside narrow peaks and in dips. Those at the Fermi level are averaged over about 0.1 eV, so beside a steep edge they take in its tail.", "The rest of the states lies in shells that aren't named, such as most elements' outer s, or in no orbital, as between the atoms. Most metals' empty p shells aren't projected on, so their neighbours' counts and shares take in part of that weight.", "These states are calculated without spin–orbit coupling, which would split Sn 5p."], "structure": {"cell": {"a": 4.397, "b": 6.547, "c": 13.002}, "sites": [["Mg", "4g", 0, 0.2145, 0], ["Mg", "8l", 0, 0.2702, 0.3237], ["Rh", "2b", 0, 0.5, 0.5], ["Rh", "4i", 0, 0, 0.1715], ["Rh", "4j", 0.5, 0, 0.3506], ["Sn", "2c", 0.5, 0.5, 0]], "relaxed_in": "r²SCAN", "starting_structure": "a calculated one from the Alexandria database"}, "values": {"filled_shells": {"Rh 4d": {"electrons_per_atom": 8.9, "centre_eV": -2.1, "lower_mark_eV": -3.6, "upper_mark_eV": -1.0}, "Sn 5s": {"electrons_per_atom": 1.6, "centre_eV": -8.24, "lower_mark_eV": -9.4, "upper_mark_eV": -2.9}, "Sn 5p": {"electrons_per_atom": 3.5, "centre_eV": -3.62, "lower_mark_eV": -5.7, "upper_mark_eV": -0.8}}, "states_at_the_fermi_level_per_eV_per_atom": 0.25, "mean_states_per_eV_per_atom_in_ranges_from_the_fermi_level": {"−1.5 to 0 eV": 0.9, "−0.3 to 0 eV": 0.26, "0 to 0.3 eV": 0.28, "0 to 1.5 eV": 0.35}, "shares_at_the_fermi_level_percent": {"Rh 4d": 51, "Sn 5p": 14, "Sn 5s": 2, "the rest": 33}, "states_at_the_fermi_level_per_eV_per_atom_of_its_element": {"Rh 4d": 0.3, "Sn 5s": 0.069, "Sn 5p": 0.42}}, "ground_state": {"method": "r²SCAN", "program": "our DFT code", "energy_above_hull_meV_per_atom": 68, "magnetic_order": "none"}, "notes_on_the_results": {"notes": ["Within 1.5 eV of the Fermi level the density of states, per eV and atom and averaged over about 0.1 eV, is highest (2.20) at −1.40 eV. It stays above half of that from −2.28 to −1.02 eV, which reaches beyond those 1.5 eV. Within 1.5 eV of the Fermi level it is lowest (0.24) at +0.35 eV."]}, "run_times": {"this_property": ["Our DFT code, r²SCAN single point with density of states (12 atoms, 9×9×9 k-mesh, 16×16×16 k-mesh for the density of states): 46 s on 16 vCPUs (AMD EPYC)."]}}